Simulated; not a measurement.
{"step": "CHCH(CH)O* → CHCHO* + CH*", "face": "Rh(100)", "about": "Part of a network of reactions for the thermal atomic layer deposition of Rh on itself. The slab was cut from the crystal at rev-vdW-DF2's lattice (a = 3.811 Å), and is 7.6 Å thick, with its lowest 60% of atoms held. In rev-vdW-DF2 its surface energy is 14% above that of the lowest face that was tried, (111). In rev-vdW-DF2's tests of this slab with Cl, CO and an adatom, a finer k-mesh than the energies' moved an energy of adsorption by up to 0.01 eV (0.6%), a wider cell (where the site was the same) by 0.007 eV (0.4%), and more held layers by 0.02 eV (1.1%), where the percentages are of those energies' mean size.", "method": "Plane-wave PAW DFT in our DFT code. rev-vdW-DF2 made the structures and vibrations, from starts that learned potentials proposed, and r²SCAN+rVV10, optB88-vdW and RPBE are single points on those structures. optB88-vdW is close kin to rev-vdW-DF2, so their agreement shows little, and RPBE has no dispersion, so it binds large fragments too weakly. A star marks what is adsorbed. Each fragment is alone in its cell on a clean face, where a film that grows is crowded and rough. Energies are electronic, with no zero-point energy unless they say so. The slab is Rh80, with its lowest 48 atoms held, in a cell of 1.16 nm² by 25 Å, with a dipole correction. Its k-mesh is 2×2 shifted for structures and 3×3 for energies, which are extrapolated from a Gaussian smearing of 0.2 eV. Each energy had a search for lower electronic states. rev-vdW-DF2's also tested for a magnet, and the other methods have spin only where it found one. Wavenumbers are with the slab held still, so by the reduced mass the stretch of a bond to one of its atoms is too low, by up to about half where that atom is much the lighter. Reactants and products are each at their lowest found, and apart, from runs that aren't among those timed here. Atoms count as bonded within 1.22 times the sum of their covalent radii plus 0.1 Å, and hollows of different stacking aren't told apart.", "search": "The learned potential PET-MAD began 18 scans and 40 guesses with the bonds half made, and refined the lowest, which it also tried at 24 other places. Another learned potential climbed from 32 copies of the lowest tops. DFT tried 2 of the lowest paths, and a lower one may exist. Moves between sites and conformers are taken to be faster than the step. One calculator jumped between all these structures, which is the likely cause of any warning on its trajectory's energy.", "known_errors": ["Against 15 barriers of small molecules on Ru, Rh, Ir and NiAl, derived from measurements (three are those of functionals that match molecular beams, one of them RPBE), the mean absolute error was 0.41 eV (46% of the mean size) in rev-vdW-DF2, 0.50 (55%) in r²SCAN+rVV10, 0.35 (39%) in optB88-vdW and 0.16 (18%) in RPBE. On average rev-vdW-DF2 put the 7 from the gas 0.56 eV (77%) too low, the 5 splittings on the surface 0.29 eV (31%) too low and the 3 recombinations 0.28 eV (22%) too high. In rev-vdW-DF2, 29 differences between them of over 0.2 eV (0.87 on average) were 58% off, and 86% had the right sign. So rev-vdW-DF2 missed our pass mark (0.2 eV and 25%, with differences under 50% off and 85% right in sign). RPBE met it. Trends between faces are barely tested. No measured case had a halogen, a precursor or a large ligand, or was on Mo or a silicide.", "A random 162 steps were searched again on PET-MAD alone, about three times as hard and from another seed. In rev-vdW-DF2 its top was over 0.1 eV lower (about 14% of a typical barrier) in 24, and that much higher in 11. Only 10 of the lower ones were converged saddles that lead to the products, and those were at most 0.5 eV lower.", "As a test of the program alone, VASP made r²SCAN+rVV10 single points on the same structures for 1099 steps of smaller fragments without spin. Its barriers differed from our DFT code's by a mean 0.004 eV (0.6% of their mean size), and by at most 0.03."], "outcome": "The top is a saddle that was converged on DFT's forces, with a negative curvature along its mode. DFT relaxations from its two sides gave the structures before and after it. Those could stop at 0.05 eV/Å, so either may be a shelf and no true minimum.", "top_above_the_reactants_eV": {"rev-vdW-DF2": 0.47, "r²SCAN+rVV10": 0.45, "optB88-vdW": 0.51, "RPBE": 0.52, "range": "0.07 eV, 14% of their mean size (0.06 eV without RPBE)"}, "reaction_energy_eV": {"rev-vdW-DF2": -1.54, "r²SCAN+rVV10": -1.69, "optB88-vdW": -1.49, "RPBE": -1.53, "range": "0.20 eV, 13% of their mean size (0.20 eV without RPBE)", "signs": "agree"}, "rates": {"about": "By transition-state theory, at kT/h over the highest in free energy of the top and the two sides, with no tunnelling, diffusion or count of equivalent paths. Where two fragments meet, a constant is per site, and is to be multiplied by both coverages. The adsorbate's atoms vibrate harmonically on a rigid slab, with imaginary modes and those under 50 cm⁻¹ raised to that, which understates the entropy of what is loosely bound.", "°C": [200, 300, 400], "forward": {"rev-vdW-DF2_zero_point_change_to_the_top_eV": -0.08, "rev-vdW-DF2_prefactor_over_the_top_at_300_°C_per_s": "1.7e+13", "log10_rate_constant_per_s": {"rev-vdW-DF2": [9.0, 9.8, 10.4], "r²SCAN+rVV10": [9.2, 10.0, 10.5], "optB88-vdW": [8.6, 9.5, 10.1], "RPBE": [8.5, 9.4, 10.0], "range": [0.7, 0.6, 0.5], "range_without_RPBE": [0.6, 0.5, 0.4]}}, "backward": {"rev-vdW-DF2_zero_point_change_to_the_top_eV": -0.01, "rev-vdW-DF2_prefactor_over_the_top_at_300_°C_per_s": "4.2e+12", "log10_rate_constant_per_s": {"rev-vdW-DF2": [-8.7, -5.0, -2.4], "r²SCAN+rVV10": [-10.1, -6.1, -3.3], "optB88-vdW": [-8.6, -4.9, -2.3], "RPBE": [-9.1, -5.3, -2.6], "range": [1.5, 1.2, 1.0], "range_without_RPBE": [1.5, 1.2, 1.0]}}}, "in_rev-vdW-DF2": {"apart": {"CHCH(CH)O*": "C to 2 Rh (×2); O to 2 Rh", "CH*": "C to 4 Rh", "CHCHO*": "C to 2 Rh; C to 1 Rh; O to 2 Rh"}, "along_the_path": {"before": {"eV_against_the_top_on_the_structures_mesh": -0.46, "parting_C1–C3_Å": 1.51, "bonded": "C to 2 Rh (×2); O to 2 Rh"}, "top": {"eV_against_the_top_on_the_structures_mesh": 0.0, "parting_C1–C3_Å": 1.83, "bonded": "C to 2 Rh (×2); O to 2 Rh"}, "after": {"eV_against_the_top_on_the_structures_mesh": -1.62, "parting_C1–C3_Å": 2.9, "bonded": "C to 4 Rh; C to 2 Rh; O to 2 Rh"}}, "at_the_top": {"bonds_to_the_slab_Å": {"C1–Rh(s)": [2.01, 2.03], "C5–Rh(s)": [2.0, 2.09], "O7–Rh(s)": [2.09, 2.12]}, "own_bonds_Å": {"C1–H2": 1.1, "C1–C3": 1.83, "C3–H4": 1.1, "C3–C5": 1.47, "C5–H6": 1.1, "C3–O7": 1.39}, "bader_charge_e": -0.84, "bader_charges_e": {"C1": -0.39, "H2": 0.08, "C3": 0.53, "H4": 0.07, "C5": -0.23, "H6": 0.05, "O7": -0.95}, "work_function_eV": {"clean": 5.37, "with_it": 4.91}, "d_band_centre_of_the_bonded_atoms_when_clean_eV": -1.69, "largest_move_of_a_slab_atom_Å": 0.22, "wavenumbers_cm-1": "594i 154 218 327 354 393 458 476 519 607 712 727 806 918 974 1087 1140 1235 2922 2976 2981", "structure_Å": "C1 0.00 0.00 1.33; H2 -0.69 0.05 2.18; C3 1.66 -0.01 2.09; H4 1.43 0.05 3.16; C5 2.29 -1.25 1.61; H6 2.31 -2.08 2.34; O7 2.17 1.20 1.62; Rh(s) 0.73 1.47 0.14; Rh(s) 0.80 -1.43 0.16; Rh(s) 3.56 -1.34 0.08; Rh(s) 3.61 1.36 0.07"}}, "run_times": ["a search for a fragment's poses with the learned potential PET-MAD (87 atoms): 877 s on 16 vCPUs (Intel Xeon).", "a search for a step's saddles with the learned potential PET-MAD (87 atoms): 985 s on 16 vCPUs (AMD EPYC).", "rev-vdW-DF2 search for a saddle and its ends in our DFT code, with the learned potential PET-MAD choosing the steps (87 atoms): 1,250 s on 16 vCPUs (AMD EPYC).", "rev-vdW-DF2 relaxation of a slab in our DFT code (80 atoms): 67 s on 16 vCPUs (Intel Xeon).", "rev-vdW-DF2 single point on a slab in our DFT code, with a search for lower electronic states, 3 runs (80 to 87 atoms): 36 to 509 s each on 16 vCPUs (AMD EPYC).", "r²SCAN+rVV10 single point on a slab in our DFT code, with a search for lower electronic states, 2 runs (80 to 87 atoms): 157 to 217 s each on 16 vCPUs (AMD EPYC).", "optB88-vdW single point on a slab in our DFT code, with a search for lower electronic states, 2 runs (80 to 87 atoms): 69 to 129 s each on 16 vCPUs (AMD EPYC, Intel Xeon).", "RPBE single point on a slab in our DFT code, with a search for lower electronic states, 2 runs (80 to 87 atoms): 96 to 153 s each on 16 vCPUs (Intel Xeon).", "searches for saddles and their ends with a learned potential, and not DFT (87 atoms): 21 s on one shared H100.", "rev-vdW-DF2 force constants of an adsorbate by finite differences in our DFT code, 2 runs (87 atoms): 450 to 958 s each on 16 vCPUs (Intel Xeon)."]}